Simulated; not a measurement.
{"formula": "CaGe(BO3)2", "space_group": "R-3", "property": "point defect", "of": {"defect": "interstitial H"}, "method": {"name": "r²SCAN supercell at one k-point, searched from several starting structures in PBEsol, corrected for its size, and set against HSE06's band edges", "program": "VASP 6.6.1, with our DFT code for the band edges and the permittivity, and pydefect 0.10.1 for the correction", "known_error": "Hydrogen's levels were 0.07 eV from measured ones on average in eight semiconductors, though in wide gaps it came out deep where a shallow state is also seen; formation energies were 0.5 eV off for Schottky and Frenkel pairs, nearly all in halides, and a like calculation of neutral oxygen vacancies was 0.8 eV off."}, "notes": ["Charges from +1 to −1 were calculated, in a supercell of 110 atoms whose images lie 10.8 Å apart. There, at one mean-value k-point, away from Γ, VASP relaxed ten defect structures with PBEsol, and then, with r²SCAN, the best at each charge that the defect held. A relaxation stops, often at its first step in the second functional, once it is predicted to gain under 4 meV more in the first or 8 meV in the second, and that gain is counted. One that runs out of steps may have up to 50 meV left. The size correction (after Kumagai and Oba) uses a static permittivity of 7.5 to 9.4 by axis.", "Only its likeliest places were calculated, so a lower one may have been missed. Only the nearest neighbours are listed, so longer bonds may be left out. HSE06 often makes so wide a gap too narrow, by a few tenths of an eV or, in the widest, by over 2 eV, so levels may lie further from one edge or both than is given, and one just inside the true gap may be missed. The edges' error also passes into the formation energies of charged states, and of those with a shallow or localised carrier.", "The remaining notes are on the crystal's structure and ground state.", "The gap in r²SCAN is typically 20 to 30% too narrow, by our tests."], "values": {"host_band_gap_eV": 6.7, "stable_charges": [1, -1], "transition_levels": [{"charges": "+1/-1", "above_valence_band_eV": 4.29, "below_conduction_band_eV": 2.41}], "formation_energy_with_fermi_level_at_valence_band_top_eV": {"+1": -1.91, "0": 3.27, "-1": 6.68}, "formation_energy_with_fermi_level_in_mid_gap_eV": 1.44, "growth_for_these_energies": {"favours_the_defect": "most", "chemical_potentials_from_elements_at_0_K_eV": {"H": -0.71}, "in_equilibrium_with": ["H₂ gas at 1000 K and 1 bar"]}}, "structure": {"cell": {"a": 4.708, "c": 15.637}, "sites": [["Ca", "3a", 0, 0, 0], ["Ge", "3b", 0, 0, 0.5], ["B", "6c", 0, 0, 0.2335], ["O", "18f", 0.0207, 0.4013, 0.9042]], "relaxed_in": "r²SCAN", "starting_structure": "a calculated one, made by putting other elements into a structure from the Materials Project or the Crystallography Open Database and relaxing it with the learned potential PET-OMat"}, "ground_state": {"method": "r²SCAN", "program": "our DFT code", "energy_above_hull_meV_per_atom": 6, "magnetic_order": "none"}, "notes_on_the_results": {"notes": ["Aligned by the mean electrostatic potential, HSE06's valence-band top lies 0.87 eV below r²SCAN's, and its conduction-band bottom 0.34 eV above r²SCAN's, whose gap is 5.49 eV with the supercell's settings. Unless it is said below, a deep level stays put while those edges move, so its depth changes by that edge's shift.", "The level (+1/−1) takes more than one electron at once (negative U), and there the charge 0 lies 0.88 eV higher.", "At a charge of +1, it has 1 O at 1.00 Å. At a charge of −1, it has 1 B at 1.22 Å.", "H₂ is taken as no richer than at 1000 K and 1 bar, and all else is at 0 K. Steam and hydrogen's other gaseous compounds are counted only as solids at 0 K, so in a crystal that hydrogen reduces easily the true formation energy is higher. With the Fermi level less than 1.91 eV above the valence-band top, or less than 0.02 eV below the conduction-band bottom, its energy is below zero, so it would form until it had pushed the Fermi level back."]}, "run_times": {"this_property": ["Our DFT code, r²SCAN single point (10 atoms, 100 k-points): 3 s on 4 vCPUs (Intel Xeon 6975P-C).", "Our DFT code, HSE06 single point with band energies (10 atoms, 4×4×4 k-mesh, bands at 1 k-point): 20 s on 16 vCPUs (Intel Xeon).", "Our DFT code, r²SCAN single point with band energies (10 atoms, 196 k-points, bands at 4 k-points): 4 s on 4 vCPUs (AMD EPYC).", "Our DFT code, r²SCAN DFPT Γ-point phonons, permittivity and Born charges with their ground state (10 atoms, 100 k-points, further k-points of its own for the field's response): 17 s on 4 vCPUs (Intel Xeon 6975P-C).", "pydefect, finite-size charge corrections, 10 runs: 2 to 4 s each on 4 vCPUs (AMD EPYC), summing to 25 s.", "Its runs, timed or not, include those on the perfect crystal, and any on an element, but not those behind its hull of competing phases."]}}